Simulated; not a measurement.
{"formula": "V3Mn2Al3", "space_group": "Immm", "property": "relaxed structure and formation energy", "method": {"name": "r²SCAN", "program": "dft", "known_error": "On magnetic metals in our tests, it missed measured formation enthalpies by 0.08 eV per atom and volumes by 2% on average. Its competing phases and elements may have used any of our builds. Put on one zero, their energies agreed within 0.13 meV per atom in nine of ten, but about one magnetic run in fifty ended in another state."}, "notes": ["A learned potential took the relaxation's first steps, and DFT finished it. No distortion of lower symmetry was looked for, except any that an order of spins or orbitals brings, so the crystal may be unstable against one.", "In our tests the cohesive energies of 22 transition metals missed by 0.4 eV per atom on average, and a compound carries its elements' errors in proportion.", "The states at the Fermi level are averaged over about 0.1 eV.", "A label such as V1 counts that element's sites, in the structure's order.", "The formation energy is relative to bcc V, antiferromagnetic δ-Mn (lower in r²SCAN than its usual form) and fcc Al.", "Our list of phases has no other structure of this formula, so none was compared.", "r²SCAN can give a metal moments that are too large, or that the real one lacks, and can choose the wrong order.", "r²SCAN's large moments on V made several metals' volumes over 5% too large in our tests."], "structure": {"cell": {"a": 4.164, "b": 4.242, "c": 12.692}, "sites": [["V", "2a", 0, 0, 0], ["V", "4j", 0.5, 0, 0.1321], ["Mn", "4i", 0, 0, 0.2477], ["Al", "2c", 0.5, 0.5, 0], ["Al", "4j", 0.5, 0, 0.3673]], "relaxed_in": "r²SCAN", "before_relaxation": {"source": "a calculated one from the Alexandria database", "space_group": "Immm", "cell": {"a": 4.018, "b": 4.026, "c": 13.082}, "sites": [["V", "2a", 0, 0, 0], ["V", "4j", 0.5, 0, 0.1424], ["Mn", "4i", 0, 0, 0.2479], ["Al", "2c", 0.5, 0.5, 0], ["Al", "4j", 0.5, 0, 0.3622]]}}, "values": {"formation_energy_eV_per_atom": -0.321, "energy_above_hull_meV_per_atom": 34, "cohesive_energy_eV_per_atom": 4.23, "band_gap_eV": 0.0, "states_at_fermi_level_per_eV_per_atom": 0.43, "unenhanced_sommerfeld_coefficient_mJ_per_K2_per_mol_of_atoms": 1.02, "density_g_per_cm3": 5.09, "volume_Å3_per_atom": 14.01, "magnetic_order": "ferrimagnetic", "kind_of_order_is_decided_in_this_method": true, "net_moment_μB_per_formula_unit": 4.0, "dimensions_of_bonding": 3, "is_polar": false, "nearest_neighbours_Å": {"V–Mn": 2.55, "Mn–Al": 2.57, "V–V": 2.67, "Al–Al": 2.68}, "neighbours": {"V1": "4 V at 2.67 Å, 8 Al (4 at 2.71 and 4 at 2.97 Å) and 2 Mn at 3.14 Å", "V2": "4 Mn (2 at 2.55 and 2 at 2.61 Å), 3 V (2 at 2.67 and 1 at 3.35 Å) and 7 Al (2 at 2.70, 4 at 2.97 and 1 at 2.99 Å)", "Mn": "5 V (2 at 2.55, 2 at 2.61 and 1 at 3.14 Å), 4 Al (2 at 2.57 and 2 at 2.58 Å) and 4 Mn at 2.97 Å", "Al1": "4 Al at 2.68 Å and 8 V (4 at 2.70 and 4 at 2.97 Å)", "Al2": "4 Mn (2 at 2.57 and 2 at 2.58 Å), 2 Al at 2.68 Å and 7 V (2 at 2.71, 4 at 2.97 and 1 at 2.99 Å)"}, "lowest_mixture_of_other_formulas": [{"formula": "VAl", "space_group": "P2_1/m", "share_of_atoms": 0.5, "formation_energy_eV_per_atom": -0.351, "structure_is_from": "OQMD"}, {"formula": "Mn2VAl", "space_group": "Fm-3m", "share_of_atoms": 0.5, "formation_energy_eV_per_atom": -0.359, "structure_is_from": "the Materials Project"}], "energy_above_that_mixture_meV_per_atom": 34}, "notes_on_the_results": {"notes": ["The hull is built from a list of measured and predicted phases of these elements, in the same method. Most of those were relaxed by a learned potential and then loosely by DFT, which in a few left the potential's cell as it was. Where a further search of such a phase's structure and magnetic order ended lower and lowers the hull, that result counts."]}, "run_times": {"relaxation_and_ground_state": ["The learned potential PET-OMat, first guess at the structure, which DFT may not use (8 atoms): 14 s on 4 vCPUs (AMD EPYC).", "r²SCAN single point (8 atoms, 120 k-points, spin-polarised): 20 s on 4 vCPUs (AMD EPYC).", "r²SCAN relaxation, 2 runs (spin-polarised): 12 s (8 atoms, 392 k-points, 7 steps) and 24 s (16 atoms, 200 k-points, 8 steps) on 16 vCPUs (Intel Xeon).", "r²SCAN single point, 13 runs (8 atoms, spin-polarised, light settings): from 10 s to 35 s (both of those: 392 k-points) on 4 vCPUs, summing to 4.1 min.", "r²SCAN single point, 18 runs (spin-polarised): from 6 s (16 atoms, 196 k-points, light settings) to 18 s (16 atoms, 432 k-points) on 16 vCPUs, summing to 3.5 min.", "r²SCAN single point with band energies (8 atoms, 768 k-points, bands at 306 k-points, spin-polarised): 13 s on 16 vCPUs (AMD EPYC).", "Together these used 89 vCPU-minutes."]}}